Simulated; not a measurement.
{"formula": "Ca2In3Sn4", "space_group": "C2/m", "property": "plasma frequency and Fermi velocity", "method": {"name": "r²SCAN", "program": "The DFT code and BoltzTraP2 26.3.1", "known_error": "In our tests on 28 metals, its plasma frequencies missed the measured ones by 13% in the median and were mostly too high, most of all in the magnets Fe and FeSn, at 1.7 and 2.6 times the measured."}, "notes": ["BoltzTraP2 interpolated the bands from 676 irreducible k-points. The sums over the Fermi surface are at 300 K, without spin–orbit coupling. The plasma frequency is Drude's, unscreened. All electrons are taken to have one mean free path λ, which isn't calculated. Correlations that make electrons heavier are left out.", "The remaining notes are on the crystal's structure and ground state.", "r²SCAN puts grey tin, the reference for Sn, about 0.1 eV per atom too far below white tin, the metal (against the real difference in Mehl et al., arXiv:2010.07168). So a metal's formation energy can be about 0.1 eV too high for each Sn atom, as our fit to measured intermetallics also finds, with a wide scatter. That changes its energy above the hull only where elemental Sn is a competing phase."], "values": {"plasma_frequency_eV": 5.4, "rms_fermi_velocity_1e5_m_per_s": 8.95, "resistivity_times_mean_free_path_1e-16_ohm_m2": 16.0, "lowest_plasma_frequency_eV": 4.72, "highest_plasma_frequency_eV": 5.79, "resistivity_times_mean_free_path_along_best_axis_1e-16_ohm_m2": 14.0, "resistivity_times_mean_free_path_along_worst_axis_1e-16_ohm_m2": 19.5}, "structure": {"cell": {"a": 11.138, "b": 4.348, "c": 10.446, "beta": 106.03}, "sites": [["Ca", "4i", 0.3471, 0, 0.7756], ["In", "2a", 0, 0, 0], ["In", "4i", 0.3465, 0, 0.4536], ["Sn", "4i", 0.0326, 0, 0.6867], ["Sn", "4i", 0.3249, 0, 0.109]], "relaxed_in": "r²SCAN", "starting_structure": "a calculated one from the Alexandria database"}, "ground_state": {"method": "r²SCAN", "program": "dft", "energy_above_hull_meV_per_atom": 85, "magnetic_order": "none"}, "notes_on_the_results": {"notes": ["The plasma frequency is 5.79 eV along b, 5.63 at 12° from [101] and 4.72 at 9° from [10−1], with a root mean square of 5.40. On their own k-mesh, these sums have 0.38 states per eV and atom at the Fermi level.", "The resistivity times λ is 14.0 × 10⁻¹⁶ Ω m² along b, 15.5 at 4° from [101] and 19.5 along [10−1], with a harmonic mean of 16.0."]}, "run_times": {"this_property": ["r²SCAN single point with band energies, 5 runs (9 atoms, 180 k-points): from 13 s (bands at 262 k-points) to 29 s (bands at 320 k-points) on 16 vCPUs (AMD EPYC), summing to 1.7 min.", "BoltzTraP2, band interpolation and Boltzmann transport, 3 runs (9 atoms): from 9 s (6 bands, 112 irreducible k-points) to 10 s (7 bands, 676 irreducible k-points) on 4 vCPUs (AMD EPYC), summing to 29 s.", "Together these used 30 vCPU-minutes."]}}